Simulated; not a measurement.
{"formula": "Sc4CoRh2", "space_group": "R-3m", "property": "electric field gradients and quadrupole couplings", "method": {"name": "r²SCAN", "program": "dft", "known_error": "In our tests on 74 crystals, none a known magnet or with a U, 83 quadrupole couplings lay typically 10% from the measured ones, but small ones can be far off, and in four salts with nearly degenerate d orbitals Fe's Mössbauer splittings were mostly 1.6 to 3 times too large."}, "notes": ["The gradients are for atoms at rest. Vzz is the tensor's principal value of largest size. A coupling is the size of eQVzz/h, for the isotope's tabulated quadrupole moment Q (Stone, IAEA, INDC(NDS)-0833, 2021). A site's number counts its element's sites in the structure's order.", "The gradients are those of the magnetic state, whose order, uneven filling of the orbitals or slight distortion can give a site a gradient or an asymmetry that the structure's symmetry forbids. Where it makes a site's atoms differ, the largest is given. An NQR line leaves out the hyperfine field of that order, which would split it.", "The remaining notes are on the crystal's structure and ground state.", "r²SCAN puts the magnetic metals Cr, Fe and Co too low in energy beside many of their compounds, so one that has been made can seem unstable, most of all where that element is among its competing phases.", "r²SCAN can give a metal moments that are too large, or that the real one lacks, and can choose the wrong order."], "caution": "Some of these results are doubtful; see the notes after them.", "structure": {"cell": {"a": 4.497, "c": 21.92}, "sites": [["Sc", "6c", 0, 0, 0.1252], ["Sc", "6c", 0, 0, 0.3761], ["Co", "3a", 0, 0, 0], ["Rh", "6c", 0, 0, 0.2523]], "relaxed_in": "r²SCAN", "starting_structure": "a calculated one from the Alexandria database"}, "values": {"sites": {"Sc1": {"Vzz_1e21_V_per_m2": -1.96, "asymmetry": 0.1, "Vzz_axis": "along its bonds to Co and Rh", "isotope": "45Sc", "quadrupole_coupling_size_MHz": 10.4, "highest_NQR_line_MHz": 2.23}, "Sc2": {"Vzz_1e21_V_per_m2": 1.95, "asymmetry": 0.2, "Vzz_axis": "along c (towards a neighbouring Rh)", "isotope": "45Sc", "quadrupole_coupling_size_MHz": 10.4, "highest_NQR_line_MHz": 2.22}, "Co": {"Vzz_1e21_V_per_m2": 0.43, "asymmetry": 0.44, "isotope": "59Co", "quadrupole_coupling_size_MHz": 4.32, "highest_NQR_line_MHz": 0.907}, "Rh": {"Vzz_1e21_V_per_m2": null}}}, "ground_state": {"method": "r²SCAN", "program": "dft", "energy_above_hull_meV_per_atom": 74, "magnetic_order": "antiferromagnetic"}, "notes_on_the_results": {"notes": ["In 10²¹ V/m², Vzz comes out as +0.18 (asymmetry 0.29) at Rh. That isn't given as a value, since it changes much with the k-points.", "At Co, a coarser mesh of k-points may change the gradient by up to a quarter, or by 0.04 × 10²¹ V/m² where it is small.", "The remaining notes are on the crystal's structure and ground state.", "In its magnetic order, a distortion strains the crystal by up to 0.5%, which is averaged out in the structure that is given."]}, "run_times": {"this_property": ["r²SCAN single point with electric field gradients, 2 runs (14 atoms, spin-polarised): 53 s (336 k-points) and 98 s (686 k-points) on 16 vCPUs (AMD EPYC)."]}}